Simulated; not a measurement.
{"formula": "BaLaCuTe3", "space_group": "Pnma", "property": "surface energy and band edges", "of": {"face": "(0 0 1)", "termination": "Ba, with Te at 1.54 Å beneath it as cut"}, "method": {"name": "r²SCAN+rVV10 on a slab, with HSE06 for the band edges that are marked so", "program": "dft", "known_error": "In our tests on ten faces, ionisation energies were on average 0.4 eV off in HSE06 and 0.8 in r²SCAN, and up to 1.1 and 1.7 too low (MgO), and seven faces' affinities 0.3 and 0.4 eV off on average, and up to 0.9 and 1.2; the surface energy is untested."}, "notes": ["Those differ slightly, which adds to the error of any difference between the runs, and can by itself fail a check.", "The band edges are the crystal's own, and leave out the face's states in the gap.", "The cut isn't flat, but goes round some atoms.", "The cut breaks 11.1 Ba–Te (3.49 to 3.73 Å) bonds per nm², for the two new faces together.", "The slab is bare and stoichiometric. A learned potential (PET-OMat) chose its cut and starting positions, from which r²SCAN+rVV10 relaxed it, with its middle held. A reconstruction may have been missed.", "The remaining notes are on the crystal's structure and ground state.", "r²SCAN+rVV10 puts Cu's and Ag's filled d levels too high, so such a compound's gap is typically 0.6 to 1.1 eV too narrow, and can close.", "With spin–orbit coupling a gap in r²SCAN+rVV10 is usually too narrow, so it needn't be nearer the real one than the gap without."], "caution": "The crystal's structure or ground state is in some doubt; see the notes after the results.", "structure": {"cell": {"a": 11.927, "b": 4.52, "c": 14.762}, "sites": [["Ba", "4c", 0.2247, 0.25, 0.0031], ["La", "4c", 0.4854, 0.25, 0.7601], ["Cu", "4c", 0.2602, 0.25, 0.2835], ["Te", "4c", 0.0912, 0.25, 0.3987], ["Te", "4c", 0.2402, 0.25, 0.6806], ["Te", "4c", 0.4447, 0.25, 0.3844]], "relaxed_in": "r²SCAN+rVV10", "starting_structure": "a measured one from the Crystallography Open Database", "slab": {"atoms": 48, "thickness_A": 29.5, "surface_cell": {"a": 4.52, "b": 11.93, "gamma": 90.0}}}, "values": {"surface_energy_J_per_m2": 0.56, "ionisation_energy_eV": 3.23, "electron_affinity_eV": 2.24, "ionisation_energy_hse06_eV": 3.53, "electron_affinity_hse06_eV": 2.17, "gap_at_face_eV": 0.87, "filled_surface_states_above_valence_top_eV": 0.13, "tensile_surface_stress_averaged_over_directions_N_per_m": -0.5, "outer_atoms_move_out_from_slab_middle_A": {"Ba": -0.68}}, "ground_state": {"method": "r²SCAN+rVV10", "program": "dft", "energy_above_hull_meV_per_atom": 0, "magnetic_order": "none"}, "notes_on_the_results": {"notes": ["The values leave out spin–orbit coupling, which takes the crystal's gap from 1.00 to 0.82 eV, and can move both band edges.", "The remaining notes are on the crystal's structure and ground state.", "The ground state's band edges weren't searched for again with spin–orbit coupling, so its gap with that may be too wide."]}, "run_times": {"this_property": ["The learned potential PET-OMat, first guess at the structure, which DFT may not use (24 atoms): 13 s on 4 vCPUs (Intel Xeon).", "The learned potential PET-OMat, screening and relaxations of candidate slabs, 3 runs (at most 128 atoms): from 93 s (1 face) to 9.4 min (14 faces) on 16 vCPUs (AMD EPYC), summing to 13 min.", "r²SCAN+rVV10 relaxation in a fixed cell, 5 runs (10 k-points, cell with vacuum): from 29 s (24 atoms, 6 steps) to 2.6 min (72 atoms, 7 steps) on 16 vCPUs (AMD EPYC), summing to 5.8 min.", "r²SCAN+rVV10 single point, 9 runs: from 14 s (24 atoms, 21 k-points, cell with vacuum) to 99 s (72 atoms, 14 k-points, cell with vacuum) on 16 vCPUs, summing to 4.8 min.", "r²SCAN+rVV10 single point (24 atoms, 56 k-points): 36 s on 4 vCPUs (AMD EPYC 9R45).", "r²SCAN+rVV10 single point with band energies (48 atoms, 21 k-points, bands at 18 k-points, cell with vacuum): 5 s on one H100 GPU.", "r²SCAN+rVV10 single point with band energies (24 atoms, 24 k-points, bands at 1 k-point): 71 s on 4 vCPUs (Intel Xeon Platinum 8259CL).", "r²SCAN+rVV10 single point with band energies (72 atoms, 14 k-points, bands at 13 k-points, cell with vacuum): 3.1 min on 16 vCPUs (Intel Xeon 6975P-C).", "HSE06 single point (24 atoms, 6 k-points): 18 s on 32 vCPUs (AMD EPYC).", "HSE06 single point (24 atoms, 6 k-points): 2.9 min on 32 vCPUs (AMD EPYC).", "HSE06 single point, 2 runs (cell with vacuum): 83 s (24 atoms, 8 k-points) and 3.5 min (48 atoms, 4 k-points) on 16 vCPUs (AMD EPYC).", "Together these used 10 vCPU-hours and 5 s of an H100.", "These runs were for 3 cuts of its faces together."]}}